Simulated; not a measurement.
{"material": "amorphous SiO₂/largely crystalline HfO₂ with an oxide layer of Tl, at 10.9×10¹⁴ cations/cm²", "family": "thinner and thicker dipole layers between amorphous silica and largely crystalline hafnia", "design": {"dopant": "Tl", "codopant": null, "share": 50, "cations": 12}, "added_cations_1e14_per_cm2": {"Tl": 10.88}, "method": "Learned potentials made this structure. NEP89 quenched the two films, and PET-MAD relaxed them, and then, with every mass set to 25 u, melted the middle of the stack at 5000 K, held it at 3200 K for 4.5 ps, cooled it to 1400 K in 9 ps and then to 100 K, and relaxed it. r²SCAN at 500 eV (PAW, Γ point, dipole correction) then relaxed it for up to 12 steps, towards 0.12 eV/Å. Atoms tagged 0 stayed where the potentials put them, and those tagged 2 moved as one body. The undoped stacks' and crystalline oxides' values were calculated beforehand in the DFT code, with the same PAW files. A threshold shift is the vacuum step of a blank, which is the same stack with a layer of HfO₂, less this stack's. The blank's layer has as many cations as this one. What HSE06 adds to the blank is taken from a blank with eight. No cell was tested for whether bonds still join the silica to the hafnia.", "check_against_measurements": "At this dose the method failed its check. With La, Al and Y, mean shifts from the blank were 0.37 V off, where predicting no shift gives 0.29, though the three came out in the measured order. From the stack with no layer, which wasn't the check's zero, they were 0.20 V off. The measured values were interpolated or scaled from other doses, and the other elements and quantities are unchecked at this one. No measured shift was compared for Tl.", "limits": "There is no silicon channel, gate metal or fixed charge, and the layer was put at the interface by hand. The potentials have no explicit long-range electrostatics. PET-MAD's energies favour large dipoles more than r²SCAN's do, so it probably exaggerates differences between layers. The slab's free faces can set its gap. The melt's height is fixed by an assumed volume for each oxide, which the added thickness mostly repeats.", "note": "This is one small glass. Its step scatters from glass to glass by 0.6 to 1.2 V, depending on the layer, so only the mean of many is a prediction. A state's shares are as the DFT code divides it among the atoms, and another division would give other shares.", "zero_of_the_shifts": "The blank only adds HfO₂ to HfO₂, which should shift nothing, yet its vacuum step lies 0.41 ± 0.05 V from that of the stack with no layer, for an unknown cause. So the zero of these shifts is unsure by about that much, and those from the blank were mostly more negative than the measured ones.", "threshold_shift_of_all_cells_V": {"mean": -1.462, "standard_error": 0.076, "cells": 119, "mean_from_the_stack_with_no_layer": -1.042}, "r2SCAN": {"vacuum_step_hafnia_less_silica_eV": -0.16, "slab_gap_eV": 2.603, "highest_filled_state_shares": {"O": 0.53, "Si": 0.02, "Hf": 0.01, "Tl": 0.44}, "lowest_empty_state_shares": {"O": 0.27, "Si": 0.0, "Hf": 0.08, "Tl": 0.65}, "threshold_shift_V": -1.365, "largest_force_left_eV_per_angstrom": 0.076, "dopants": {"Tl": {"effective_coordination_number": 2.53, "oxygen_bond_angstrom": 2.488, "share_of_its_oxygens_on_Si": 0.45, "share_of_its_oxygens_on_Hf": 0.55}}, "Si_O_Si_bridges": 45, "oxygens_on_one_Si": 6, "O_O_bonds": 0}, "structure_from_the_learned_potentials": {"cell_angstrom": [10.5, 10.5, 30.0], "elements": "O O Si Si O O O O O Si O O O Si Si Si O O Si O Si O O Si O Si O Si O O O O O O O Si Si O Si O Si Si Si O O O Si Si O Si O O O O Si O O Si O O O O O O Si O O O O O Si O Hf O O O O Hf Hf Hf O O O O O Hf O Hf O Hf O O O O Hf Hf O O Hf O O O Hf Hf Hf O O O O Hf O O Hf O O Hf Hf O O O O O O O O Hf O Hf O O O O Hf O O O Hf Hf O Hf O O Hf O Tl O Tl Tl O Tl O Tl O Tl Tl Tl Tl Tl Tl O O Tl", "tags": "010111000101001111101011001110110110000000100001010000011011101101010011221212221111212121112222121211121222112221121122122111121112122122211212111111111111111111", "positions_angstrom": [[4.548, 9.423, 6.054], [9.821, 3.41, 9.186], [1.286, 8.733, 8.663], [0.691, 2.571, 9.502], [0.888, 1.494, 10.748], [3.413, 0.624, 10.156], [8.358, 1.677, 8.224], [8.595, 7.397, 7.518], [8.01, 4.345, 7.33], [4.597, 6.299, 10.037], [7.079, 8.586, 5.565], [9.203, 7.601, 12.377], [4.397, 6.359, 8.441], [4.321, 5.8, 6.945], [3.628, 10.329, 13.426], [2.0, 0.248, 10.857], [9.106, 8.904, 9.854], [5.672, 4.031, 12.864], [6.292, 5.327, 12.201], [0.946, 1.65, 8.207], [9.372, 7.525, 8.922], [2.76, 8.645, 7.976], [5.889, 1.368, 9.464], [1.302, 4.62, 13.582], [8.089, 6.135, 5.338], [7.242, 4.876, 5.985], [4.749, 9.25, 12.824], [4.304, 1.811, 9.543], [3.057, 9.796, 14.823], [6.336, 0.711, 5.082], [2.298, 10.359, 12.387], [3.29, 5.606, 10.69], [6.229, 2.314, 7.122], [4.649, 7.807, 10.628], [2.244, 3.918, 12.373], [0.662, 1.818, 6.596], [0.393, 9.435, 5.989], [3.767, 2.085, 8.056], [6.037, 2.273, 5.524], [2.039, 2.406, 6.02], [8.977, 3.139, 7.793], [6.831, 1.205, 8.122], [9.12, 6.116, 13.121], [0.237, 0.528, 5.69], [6.647, 10.227, 7.501], [4.456, 2.57, 5.383], [3.451, 2.866, 6.639], [8.397, 7.97, 11.019], [1.895, 8.942, 5.547], [2.869, 4.077, 10.891], [9.952, 2.892, 6.511], [6.951, 3.549, 5.013], [3.434, 4.455, 6.921], [9.718, 8.455, 5.395], [8.378, 7.651, 5.93], [4.128, 3.076, 10.549], [1.767, 3.73, 9.759], [3.227, 8.516, 6.402], [10.496, 5.283, 12.783], [7.918, 5.275, 12.393], [2.114, 5.691, 14.433], [3.613, 6.975, 6.074], [5.754, 6.77, 12.844], [5.907, 5.498, 10.593], [6.135, 9.835, 6.004], [8.542, 6.633, 10.025], [0.512, 7.299, 8.84], [6.981, 8.624, 11.452], [0.296, 9.447, 7.602], [5.799, 5.492, 6.379], [5.505, 8.137, 11.972], [1.405, 9.472, 10.078], [1.503, 0.161, 23.458], [5.338, 8.915, 22.978], [9.206, 7.171, 20.893], [0.135, 0.165, 24.93], [3.716, 5.454, 19.265], [9.34, 1.911, 24.558], [1.502, 7.161, 23.456], [9.34, 8.909, 24.56], [8.871, 6.362, 14.675], [8.962, 5.267, 19.256], [3.976, 0.178, 21.208], [1.184, 9.033, 19.339], [5.383, 7.164, 24.936], [7.73, 7.161, 19.387], [8.195, 0.161, 24.986], [5.093, 5.448, 20.82], [2.615, 1.911, 23.174], [10.336, 5.415, 20.831], [3.988, 3.636, 20.955], [6.443, 1.908, 19.286], [0.136, 7.164, 24.931], [8.195, 3.662, 24.985], [4.088, 8.91, 24.561], [6.752, 7.161, 23.463], [6.467, 5.337, 19.343], [0.088, 5.417, 22.973], [2.521, 0.171, 19.812], [7.863, 1.911, 23.174], [3.697, 9.035, 19.276], [6.508, 0.198, 21.321], [7.784, 3.656, 19.754], [1.503, 3.661, 23.457], [5.121, 8.892, 20.836], [8.194, 7.16, 24.987], [5.384, 0.163, 24.935], [7.864, 5.412, 23.173], [8.984, 9.061, 19.198], [5.089, 1.918, 20.853], [7.866, 8.91, 23.174], [5.384, 3.663, 24.937], [4.087, 5.411, 24.563], [3.738, 1.764, 19.209], [1.223, 3.641, 21.262], [4.088, 1.91, 24.563], [7.795, 0.172, 19.754], [6.474, 7.17, 21.245], [0.088, 8.916, 22.974], [5.337, 5.416, 22.979], [3.967, 7.197, 21.013], [0.135, 3.662, 24.929], [2.942, 3.662, 24.985], [6.485, 8.999, 19.336], [1.239, 1.84, 19.361], [10.366, 1.935, 20.853], [6.494, 3.62, 21.327], [6.752, 0.16, 23.463], [7.818, 7.097, 17.414], [1.216, 5.419, 19.377], [9.2, 3.65, 21.181], [2.943, 0.161, 24.985], [2.499, 7.178, 19.519], [0.088, 1.916, 22.972], [2.616, 8.912, 23.17], [1.23, 0.166, 21.359], [9.339, 5.411, 24.559], [6.751, 3.662, 23.463], [5.336, 1.916, 22.979], [2.488, 3.672, 19.486], [1.216, 7.208, 21.264], [2.942, 7.161, 24.984], [10.317, 8.893, 20.851], [2.615, 5.412, 23.172], [4.306, 8.702, 16.678], [9.217, 0.164, 21.171], [5.057, 1.71, 17.189], [7.958, 4.954, 16.473], [2.51, 3.712, 17.458], [1.391, 1.894, 16.319], [0.726, 3.363, 14.427], [4.061, 3.373, 14.43], [2.391, 7.253, 17.474], [9.662, 2.496, 12.846], [1.331, 8.04, 14.044], [6.411, 1.667, 12.307], [7.673, 8.388, 15.467], [0.148, 8.803, 17.174], [4.178, 5.472, 16.829], [8.925, 1.912, 19.305], [4.351, 1.252, 13.395], [0.728, 5.428, 16.778]]}, "structure_after_r2SCAN": {"cell_angstrom": [10.5, 10.5, 30.0], "elements": "O O Si Si O O O O O Si O O O Si Si Si O O Si O Si O O Si O Si O Si O O O O O O O Si Si O Si O Si Si Si O O O Si Si O Si O O O O Si O O Si O O O O O O Si O O O O O Si O Hf O O O O Hf Hf Hf O O O O O Hf O Hf O Hf O O O O Hf Hf O O Hf O O O Hf Hf Hf O O O O Hf O O Hf O O Hf Hf O O O O O O O O Hf O Hf O O O O Hf O O O Hf Hf O Hf O O Hf O Tl O Tl Tl O Tl O Tl O Tl Tl Tl Tl Tl Tl O O Tl", "tags": "010111000101001111101011001110110110000000100001010000011011101101010011221212221111212121112222121211121222112221121122122111121112122122211212111111111111111111", "positions_angstrom": [[4.548, 9.423, 6.054], [9.819, 3.42, 9.172], [1.286, 8.733, 8.663], [0.683, 2.583, 9.499], [0.893, 1.503, 10.734], [3.426, 0.625, 10.125], [8.358, 1.677, 8.224], [8.595, 7.397, 7.518], [8.01, 4.345, 7.33], [4.575, 6.326, 10.042], [7.079, 8.586, 5.565], [9.261, 7.666, 12.347], [4.397, 6.359, 8.441], [4.321, 5.8, 6.945], [3.689, 10.444, 13.386], [2.015, 0.276, 10.827], [9.099, 8.903, 9.829], [5.636, 4.123, 12.874], [6.252, 5.431, 12.236], [0.946, 1.65, 8.207], [9.374, 7.516, 8.924], [2.76, 8.645, 7.976], [5.902, 1.381, 9.467], [1.254, 4.577, 13.522], [8.089, 6.135, 5.338], [7.242, 4.876, 5.985], [4.772, 9.372, 12.729], [4.321, 1.824, 9.542], [3.147, 9.869, 14.78], [6.336, 0.711, 5.082], [2.314, 10.472, 12.382], [3.277, 5.608, 10.688], [6.229, 2.314, 7.122], [4.601, 7.847, 10.602], [2.171, 3.857, 12.306], [0.662, 1.818, 6.596], [0.393, 9.435, 5.989], [3.767, 2.085, 8.056], [6.037, 2.273, 5.524], [2.039, 2.406, 6.02], [8.977, 3.139, 7.793], [6.831, 1.205, 8.122], [9.144, 6.197, 13.132], [0.237, 0.528, 5.69], [6.647, 10.227, 7.501], [4.456, 2.57, 5.383], [3.451, 2.866, 6.639], [8.407, 7.97, 11.007], [1.895, 8.942, 5.547], [2.85, 4.073, 10.865], [9.952, 2.892, 6.511], [6.951, 3.549, 5.013], [3.434, 4.455, 6.921], [9.718, 8.455, 5.395], [8.378, 7.651, 5.93], [4.131, 3.097, 10.529], [1.78, 3.73, 9.698], [3.227, 8.516, 6.402], [10.473, 5.32, 12.786], [7.861, 5.444, 12.469], [2.179, 5.637, 14.288], [3.613, 6.975, 6.074], [5.642, 6.852, 12.849], [5.903, 5.572, 10.613], [6.135, 9.835, 6.004], [8.562, 6.621, 10.029], [0.512, 7.299, 8.84], [6.977, 8.595, 11.414], [0.296, 9.447, 7.602], [5.799, 5.492, 6.379], [5.478, 8.195, 11.93], [1.416, 9.478, 10.079], [2.193, 0.498, 23.514], [6.028, 9.253, 23.035], [9.903, 7.523, 20.962], [0.825, 0.502, 24.987], [4.425, 5.758, 19.311], [10.03, 2.248, 24.614], [2.193, 7.499, 23.513], [10.03, 9.247, 24.617], [8.99, 6.529, 14.688], [9.666, 5.614, 19.335], [4.667, 0.512, 21.261], [1.888, 9.349, 19.362], [6.073, 7.502, 24.993], [8.426, 7.493, 19.477], [8.885, 0.498, 25.043], [5.796, 5.771, 20.885], [3.305, 2.248, 23.231], [11.028, 5.763, 20.9], [4.678, 3.966, 21.034], [7.142, 2.244, 19.341], [0.826, 7.501, 24.988], [8.885, 3.999, 25.041], [4.778, 9.247, 24.618], [7.442, 7.499, 23.519], [7.164, 5.669, 19.404], [0.778, 5.754, 23.03], [3.233, 0.494, 19.866], [8.553, 2.249, 23.231], [4.398, 9.358, 19.327], [7.197, 0.538, 21.372], [8.49, 3.994, 19.817], [2.193, 3.999, 23.514], [5.815, 9.225, 20.888], [8.884, 7.498, 25.044], [6.074, 0.5, 24.992], [8.554, 5.75, 23.23], [9.698, 9.4, 19.243], [5.788, 2.251, 20.915], [8.556, 9.248, 23.231], [6.074, 4.0, 24.993], [4.777, 5.748, 24.619], [4.432, 2.115, 19.265], [1.915, 3.978, 21.319], [4.778, 2.247, 24.62], [8.492, 0.505, 19.818], [7.166, 7.498, 21.301], [0.779, 9.253, 23.031], [6.027, 5.753, 23.036], [4.663, 7.518, 21.056], [0.825, 4.0, 24.986], [3.633, 3.999, 25.041], [7.198, 9.325, 19.411], [1.931, 2.172, 19.432], [11.05, 2.263, 20.919], [7.188, 3.954, 21.379], [7.442, 0.498, 23.52], [8.505, 7.399, 17.494], [1.913, 5.766, 19.449], [9.896, 3.984, 21.244], [3.633, 0.498, 25.042], [3.205, 7.514, 19.573], [0.778, 2.253, 23.029], [3.306, 9.249, 23.227], [1.926, 0.486, 21.401], [10.029, 5.748, 24.616], [7.442, 3.999, 23.519], [6.027, 2.254, 23.035], [3.17, 4.01, 19.594], [1.917, 7.557, 21.315], [3.632, 7.498, 25.041], [11.03, 9.235, 20.901], [3.305, 5.749, 23.229], [4.665, 9.067, 16.497], [9.905, 0.497, 21.228], [5.765, 2.211, 17.263], [8.585, 5.202, 16.633], [3.08, 4.033, 17.542], [1.752, 2.248, 16.696], [0.75, 3.352, 14.445], [4.053, 3.517, 14.517], [3.118, 7.498, 17.504], [10.442, 1.357, 13.555], [1.466, 7.973, 13.929], [6.556, 1.882, 12.474], [8.175, 8.647, 15.587], [0.726, 9.094, 17.218], [4.868, 5.728, 16.943], [9.631, 2.249, 19.363], [4.407, 1.365, 13.347], [1.376, 5.746, 16.871]]}, "run_times": ["melt and quench of 2 cells with the learned potential PET-MAD, 64 runs (162 atoms): 2,665 to 5,609 s each on 4 vCPUs (AMD EPYC, Intel Xeon).", "r²SCAN relaxation, 119 runs (162 atoms): 107 to 829 s each on 16 vCPUs (AMD EPYC, Intel Xeon).", "HSE06 single point, 4 runs (162 atoms): 426 to 900 s each on 16 vCPUs (AMD EPYC, Intel Xeon)."]}